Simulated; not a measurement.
{"formula": "CuZrF6", "space_group": "C2/m", "property": "relaxed structure and formation energy", "method": {"name": "r²SCAN", "program": "dft", "known_error": "On oxides and halides in our tests, it missed measured formation enthalpies by 0.07 eV per atom and volumes by 1% on average. Its competing phases and elements may have used one too. Put on one zero, their energies agreed within 0.13 meV per atom in nine of ten, but about one magnetic run in fifty ended in another state."}, "notes": ["DFT took every step of the relaxation. No distortion of lower symmetry was looked for, except any that an order of spins or orbitals brings, so the crystal may be unstable against one.", "The hull is built from a list of measured and predicted phases of these elements, in the same method. Most of those were relaxed by a learned potential and then loosely by DFT, which in a few left the potential's cell as it was.", "In our tests the cohesive energies of 22 transition metals missed by 0.4 eV per atom on average, and a compound carries its elements' errors in proportion.", "A label such as F1 counts that element's sites, in the structure's order.", "The formation energy is relative to fcc Cu, ω-Zr (lower in r²SCAN than its usual form) and F₂ molecules.", "Its gap is called direct or indirect in the zone of the magnetic cell, which is twice as large as the crystal's primitive cell and folds its bands.", "r²SCAN can choose the wrong magnetic order, or give one to a crystal that really has none."], "caution": "Some of these results are doubtful; see the notes after them.", "values": {"formation_energy_eV_per_atom": -3.166, "energy_above_hull_meV_per_atom": 49, "cohesive_energy_eV_per_atom": 5.02, "band_gap_eV": 1.2, "gap_is_direct": false, "least_direct_gap_eV": 1.21, "density_g_per_cm3": 3.52, "volume_Å3_per_atom": 15.84, "magnetic_order": "antiferromagnetic", "kind_of_order_is_decided_in_this_method": true, "net_moment_μB_per_formula_unit": 0.0, "dimensions_of_bonding": 3, "is_polar": false, "nearest_neighbours_Å": {"Cu–F": 1.91, "Zr–F": 1.98}, "neighbours": {"Cu": "6 F (2 at 1.91, 2 at 1.93 and 2 at 2.20 Å) [CuF₆ octahedron, uneven bonds]", "Zr": "6 F (2 at 1.98, 2 at 2.02 and 2 at 2.03 Å) [ZrF₆ octahedron]", "F1": "1 Cu at 1.93 Å and 1 Zr at 2.02 Å (Cu–F–Zr 180°)", "F2": "1 Cu at 1.91 Å and 1 Zr at 2.03 Å (Cu–F–Zr 160°)", "F3": "1 Zr at 1.98 Å and 1 Cu at 2.20 Å (Zr–F–Cu 160°)"}, "shortest_distances_of_other_pairs_Å": {"Cu–Zr": 3.89}, "lowest_mixture_of_other_formulas": [{"formula": "ZrF4", "space_group": "P2_1/c", "share_of_atoms": 0.625, "formation_energy_eV_per_atom": -4.045, "structure_is_from": "the Materials Project"}, {"formula": "CuF2", "space_group": "P2_1/c", "share_of_atoms": 0.375, "formation_energy_eV_per_atom": -1.833, "structure_is_from": "the Materials Project"}], "energy_above_that_mixture_meV_per_atom": 49, "lower_form_from_a_second_start": {"space_group": "P-1", "cell": {"a": 5.222, "b": 5.292, "c": 5.51, "alpha": 62.31, "beta": 89.8, "gamma": 62.05}, "sites": [["Cu", "1a", 0, 0, 0], ["Zr", "1f", 0.5, 0, 0.5], ["F", "2i", 0.1419, 0.1035, 0.2428], ["F", "2i", 0.2388, 0.1123, 0.7525], ["F", "2i", 0.3816, 0.4765, 0.2625]]}}, "structure": {"cell": {"a": 7.774, "b": 7.913, "c": 5.615, "beta": 132.8}, "sites": [["Cu", "2a", 0, 0, 0], ["Zr", "2b", 0, 0.5, 0], ["F", "4g", 0, 0.2441, 0], ["F", "4i", 0.2012, 0, 0.9163], ["F", "4i", 0.3082, 0, 0.5251]], "relaxed_in": "r²SCAN", "before_relaxation": {"source": "a calculated one from the Materials Project", "space_group": "C2/m", "cell": {"a": 7.92, "b": 8, "c": 5.748, "beta": 132.7}, "sites": [["Cu", "2a", 0, 0, 0], ["Zr", "2b", 0, 0.5, 0], ["F", "4g", 0, 0.2432, 0], ["F", "4i", 0.2085, 0, 0.9306], ["F", "4i", 0.3022, 0, 0.5289]]}}, "notes_on_the_results": {"notes": ["Through its 6 F, Cu shares corners with 6 Zr. Through its 6 F, Zr shares corners with 6 Cu.", "Started from a learned potential's guess instead, DFT relaxes the crystal into another form, with space group P-1 and 14.32 Å³ per atom, which is 5 meV per atom lower. That form is antiferromagnetic, with moments of up to 0.81 μB within atomic spheres.", "Neighbours in that form: Cu has 6 F (2 at 1.92, 2 at 1.93 and 2 at 2.20 Å) [CuF₆ octahedron, uneven bonds]. Zr has 6 F (2 at 1.98, 2 at 2.03 and 2 at 2.04 Å) [ZrF₆ octahedron]. F1 has 1 Cu at 1.93 Å and 1 Zr at 2.03 Å (Cu–F–Zr 147°). F2 has 1 Cu at 1.92 Å and 1 Zr at 2.04 Å (Cu–F–Zr 146°). F3 has 1 Zr at 1.98 Å and 1 Cu at 2.20 Å (Zr–F–Cu 145°). The shortest Cu–Zr distance is 3.79 Å.", "The other values and the later notes are of the crystal, and not of that form.", "Another structure of this formula, one from the Materials Project in space group P-1, lies 5 meV per atom below the crystal, which counts as a tie, and its volume is about 10% smaller.", "Without a U, the gap in r²SCAN of a compound with moments on an open d shell can be several times too narrow."]}, "run_times": {"relaxation_and_ground_state": ["The learned potential PET-MAD, first guess at the structure, which DFT may not use (8 atoms): 13 s on 4 vCPUs (Intel Xeon).", "r²SCAN single point, 20 runs: from 7 s (8 atoms, 5×5×5 k-mesh, light settings) to 20 s (16 atoms, 64 k-points, spin-polarised, light settings) on 4 vCPUs (AMD EPYC), summing to 4.0 min.", "r²SCAN single point, 16 runs (spin-polarised): from 8 s (8 atoms, 384 k-points) to 38 s (16 atoms, 180 k-points) on 16 vCPUs (AMD EPYC), summing to 3.6 min.", "r²SCAN relaxation, 10 runs (spin-polarised): from 9 s (8 atoms, 4×4×4 k-mesh, 6 steps) to 40 s (16 atoms, 40 k-points, 16 steps) on 16 vCPUs (AMD EPYC), summing to 3.1 min.", "r²SCAN single point with band energies, 3 runs (16 atoms, 180 k-points, spin-polarised): from 25 s (bands at 15 k-points) to 35 s (bands at 156 k-points) on 16 vCPUs (AMD EPYC), summing to 87 s.", "Together these used 2.5 vCPU-hours."]}}